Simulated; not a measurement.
{"material": "monolayer MoSSe (S side down) on Ti(11-20)", "family": "contacts to monolayer semiconductors", "design": {"channel": "S-down-MoSSe", "contact": "Ti", "face": "(11-20)"}, "system": "monolayer MoSSe (S side down) on Ti(11-20)", "channel": "MoSSe (S side down)", "contact": "Ti", "contact_structure": "hcp", "contact_face": "(11-20)", "method": "One unstrained sheet on a slab of the contact, relaxed in r²SCAN+rVV10 by our DFT code, with 0.1 eV of Gaussian smearing, from a structure that the learned potential PET-MAD had chosen and relaxed. The free sheet's HSE06 band edges, with spin–orbit shifts from r²SCAN in VASP, are placed by the electrostatic potential at the sheet's innermost atoms. The values are the cells' weighted mean.", "check_against_measurements": {"summary": "Against published spectra of 18 monolayers on clean conductors (such as those of Bruix et al.), hole barriers were 0.20 eV off (root mean square, and 0.64 at worst), and the change from one channel to another 0.13 eV off, while three monolayer transistors' electron barriers (Xing et al. and Liu et al.) were 0.16 to 0.63 eV under the calculated ones. The change from one contact to another is much less sure: in those spectra it was 0.23 eV off, no better than predicting no change (0.20), and in devices, mostly of thicker flakes that were calculated as one sheet, it was 0.34 eV off against 0.42, a gain that rests on one laboratory's series, with only 5 of 14 large calculated changes measured at half their size or more. One more measured contact gave no result, as its relaxation didn't settle. A later comparison, with one spectrum each of MoSSe, WSSe, PtTe₂, phosphorene, arsenene and PbI₂ (such as that of Sakano et al.), was worse: their hole barriers were 0.38 eV off (0.73 for phosphorene), and a change of channel 0.41 eV, against 0.73 for predicting none. Beyond those, only the dichalcogenides of Mo and W, PtSe₂, InSe and GaSe were compared. The other properties, the metallic compounds and most of the other contacts weren't.", "properties": {"electron barrier": {"bar": "missed, with an error of 0.23 eV in a change of contact in spectra, against 0.20 for predicting no change, though it met the bar in devices and, over all the spectra, for a change of channel", "least_change_taken_as_resolved": "0.45 eV"}, "hole barrier": {"bar": "missed, with an error of 0.23 eV in a change of contact in spectra, against 0.20 for predicting no change, though it met the bar in devices and, over all the spectra, for a change of channel", "least_change_taken_as_resolved": "0.45 eV"}}, "failed": {"a barrier's change between two contacts, against spectra": "an error in a change of 0.23 eV, against a bar of 0.40 and 0.20 for predicting no change, though it beat that against devices"}}, "limits": "This is an ideal, clean and static contact to an undoped sheet, unlike a metal that is evaporated straight onto one. The free sheet's edges are moved rigidly, which leaves out the contact's screening of the gap and the mixing of their states. Barriers read from transistors can be far lower. Only pure Fe, Co and Ni have spin, and no charge density wave is looked for, though a contact's free top layer can relax into one. The sheet can shift one thin slab's work function by up to about 0.3 eV.", "notes": ["its edges are moved with the potential at its middle, so once carriers enter a band that lies on one side, the barriers can be off by about 0.3 eV"], "caution": "Some of these results are doubtful; see the notes after them.", "definitions": "The electron barrier is the sheet's conduction edge less the Fermi level, and the hole barrier the Fermi level less its valence edge. The spacing is between the two facing planes of atoms. The work of separation parts the two without letting either relax.", "free_sheet": {"structure": "Janus 2H", "lattice_A": [3.237, 3.237], "ionisation_energy_eV": 6.376, "electron_affinity_eV": 4.429}, "values": {"electron_barrier_eV": 1.154, "hole_barrier_eV": 0.793, "work_function_of_slab_underside_eV": 3.33, "vacuum_level_change_on_adding_sheet_eV": 1.299, "rigid_work_of_separation_J_per_m2": 4.814, "spacing_between_outer_planes_A": 1.418}, "cells": [{"contact_thickness": "6 planes", "contact_strains": [0.0279, 0.0034], "area_A2": 145.16, "weight": 0.5, "values": {"electron_barrier_eV": 1.143, "hole_barrier_eV": 0.804, "work_function_of_slab_underside_eV": 3.325, "vacuum_level_change_on_adding_sheet_eV": 1.295, "rigid_work_of_separation_J_per_m2": 5.056, "spacing_between_outer_planes_A": 1.367}, "largest_force_eV_per_A": 0.02, "structure_from_learned_potential": {"cell_A": [[-9.71, 5.606, 0.0], [-11.328, -8.409, 0.0], [0.0, 0.0, 26.305]], "symbols": ["Mo", "S", "Se", "Mo", "S", "Se", "Mo", "S", "Se", "Mo", "S", "Se", "Mo", "S", "Se", "Mo", "S", "Se", "Mo", "S", "Se", "Mo", "S", "Se", "Mo", "S", "Se", "Mo", "S", "Se", "Mo", "S", "Se", "Mo", "S", "Se", "Mo", "S", "Se", "Mo", "S", "Se", "Mo", "S", "Se", "Mo", "S", "Se", "Ti", "Ti", "Ti", "Ti", "Ti", "Ti", "Ti", "Ti", "Ti", "Ti", "Ti", "Ti", "Ti", "Ti", "Ti", "Ti", "Ti", "Ti", "Ti", "Ti", "Ti", "Ti", "Ti", "Ti", "Ti", "Ti", "Ti", "Ti", "Ti", "Ti", "Ti", "Ti", "Ti", "Ti", "Ti", "Ti", "Ti", "Ti", "Ti", "Ti", "Ti", "Ti", "Ti", "Ti", "Ti", "Ti", "Ti", "Ti", "Ti", "Ti", "Ti", "Ti", "Ti", "Ti", "Ti", "Ti", "Ti", "Ti", "Ti", "Ti", "Ti", "Ti", "Ti", "Ti", "Ti", "Ti", "Ti", "Ti", "Ti", "Ti", "Ti", "Ti"], "positions_A": [[-18.281, -2.923, 17.583], [-18.335, -1.118, 16.056], [-18.154, -0.961, 19.142], [-13.28, -5.757, 17.49], [-13.616, -3.484, 15.112], [-13.351, -3.848, 19.046], [-14.895, -2.877, 17.337], [-15.747, -0.864, 14.911], [-14.87, -1.015, 18.951], [-16.547, -0.183, 17.331], [-16.703, 1.842, 16.055], [-16.549, 1.794, 19.004], [-10.206, -5.749, 17.514], [-9.935, -3.829, 15.973], [-10.034, -3.797, 19.151], [-11.663, -2.996, 17.489], [-11.564, -1.186, 15.917], [-11.724, -1.012, 19.083], [-13.255, -0.121, 17.322], [-13.157, 1.237, 15.107], [-13.422, 1.811, 18.941], [-8.483, -2.6, 17.498], [-8.375, -0.717, 15.854], [-8.488, -0.883, 19.297], [-10.026, -0.015, 17.507], [-10.084, 1.903, 15.958], [-10.176, 1.841, 19.163], [-11.768, 2.848, 17.472], [-11.77, 4.779, 16.065], [-11.73, 4.598, 19.242], [-5.282, -2.693, 17.36], [-5.292, -1.656, 15.009], [-5.323, -1.018, 19.204], [-6.908, 0.045, 17.623], [-6.717, 1.718, 14.664], [-6.931, 1.853, 19.305], [-8.481, 2.772, 17.576], [-8.514, 4.627, 15.886], [-8.514, 4.595, 19.295], [-3.698, -0.029, 17.633], [-3.802, 1.763, 16.09], [-3.585, 1.839, 19.281], [-5.296, 2.715, 17.672], [-5.386, 4.478, 16.083], [-5.164, 4.693, 19.18], [-0.365, -0.042, 17.605], [-0.475, 2.135, 15.226], [-0.412, 1.797, 19.246], [-10.312, 0.094, 14.312], [-4.812, 0.509, 14.182], [-0.531, -0.064, 14.325], [-15.774, -3.146, 14.088], [-11.344, -3.124, 14.272], [-5.658, -4.13, 14.131], [-8.53, -2.483, 14.316], [-3.061, -2.1, 14.362], [-8.66, 2.885, 14.188], [-13.964, -5.741, 14.251], [-9.638, -5.612, 14.23], [-13.446, -1.07, 14.366], [-12.781, 1.151, 12.676], [-7.75, 0.57, 12.806], [-2.57, 0.254, 12.531], [-18.639, -3.035, 12.828], [-13.428, -3.463, 12.569], [-8.137, -4.05, 12.397], [-11.41, -1.311, 12.344], [-6.135, -1.778, 12.704], [-10.84, 3.397, 12.494], [-5.744, 2.923, 12.792], [-11.861, -5.954, 12.653], [-16.516, -0.844, 12.637], [-5.664, -4.204, 11.273], [-10.249, 0.934, 11.273], [-5.125, 0.467, 11.273], [0.0, 0.0, 11.273], [-15.914, -3.27, 11.273], [-10.789, -3.737, 11.273], [-13.936, -1.09, 11.273], [-8.811, -1.557, 11.273], [-3.686, -2.024, 11.273], [-8.272, 3.114, 11.273], [-14.475, -5.762, 11.273], [-9.35, -6.229, 11.273], [-8.226, -3.971, 9.758], [-12.812, 1.168, 9.758], [-7.687, 0.701, 9.758], [-2.562, 0.234, 9.758], [-18.476, -3.037, 9.758], [-13.351, -3.504, 9.758], [-16.498, -0.856, 9.758], [-11.373, -1.324, 9.758], [-6.248, -1.791, 9.758], [-10.834, 3.348, 9.758], [-5.709, 2.881, 9.758], [-11.913, -5.995, 9.758], [-10.789, -3.737, 8.328], [-5.664, -4.204, 8.328], [-10.249, 0.934, 8.328], [-5.125, 0.467, 8.328], [0.0, 0.0, 8.328], [-15.914, -3.27, 8.328], [-9.35, -6.229, 8.328], [-13.936, -1.09, 8.328], [-8.811, -1.557, 8.328], [-3.686, -2.024, 8.328], [-8.272, 3.114, 8.328], [-14.475, -5.762, 8.328], [-13.351, -3.504, 7.0], [-8.226, -3.971, 7.0], [-12.812, 1.168, 7.0], [-7.687, 0.701, 7.0], [-2.562, 0.234, 7.0], [-18.476, -3.037, 7.0], [-11.913, -5.995, 7.0], [-16.498, -0.856, 7.0], [-11.373, -1.324, 7.0], [-6.248, -1.791, 7.0], [-10.834, 3.348, 7.0], [-5.709, 2.881, 7.0]]}, "structure_after_dft": {"cell_A": [[-9.71, 5.606, 0.0], [-11.328, -8.409, 0.0], [0.0, 0.0, 26.305]], "symbols": ["Mo", "S", "Se", "Mo", "S", "Se", "Mo", "S", "Se", "Mo", "S", "Se", "Mo", "S", "Se", "Mo", "S", "Se", "Mo", "S", "Se", "Mo", "S", "Se", "Mo", "S", "Se", "Mo", "S", "Se", "Mo", "S", "Se", "Mo", "S", "Se", "Mo", "S", "Se", "Mo", "S", "Se", "Mo", "S", "Se", "Mo", "S", "Se", "Ti", "Ti", "Ti", "Ti", "Ti", "Ti", "Ti", "Ti", "Ti", "Ti", "Ti", "Ti", "Ti", "Ti", "Ti", "Ti", "Ti", "Ti", "Ti", "Ti", "Ti", "Ti", "Ti", "Ti", "Ti", "Ti", "Ti", "Ti", "Ti", "Ti", "Ti", "Ti", "Ti", "Ti", "Ti", "Ti", "Ti", "Ti", "Ti", "Ti", "Ti", "Ti", "Ti", "Ti", "Ti", "Ti", "Ti", "Ti", "Ti", "Ti", "Ti", "Ti", "Ti", "Ti", "Ti", "Ti", "Ti", "Ti", "Ti", "Ti", "Ti", "Ti", "Ti", "Ti", "Ti", "Ti", "Ti", "Ti", "Ti", "Ti", "Ti", "Ti"], "positions_A": [[-18.246, -2.973, 17.555], [-18.334, -1.157, 16.03], [-18.131, -0.984, 19.12], [-13.25, -5.776, 17.439], [-13.628, -3.527, 15.097], [-13.356, -3.847, 18.975], [-14.933, -2.955, 17.245], [-15.727, -0.895, 14.944], [-14.87, -1.052, 18.829], [-16.579, -0.152, 17.278], [-16.634, 1.882, 16.053], [-16.513, 1.777, 19.011], [-10.182, -5.734, 17.492], [-9.939, -3.856, 15.892], [-10.043, -3.82, 19.142], [-11.641, -3.028, 17.44], [-11.561, -1.222, 15.86], [-11.733, -1.045, 19.042], [-13.218, -0.108, 17.25], [-13.149, 1.228, 15.087], [-13.406, 1.757, 18.969], [-8.499, -2.723, 17.475], [-8.378, -0.697, 15.867], [-8.448, -0.9, 19.161], [-10.076, -0.009, 17.459], [-10.093, 1.957, 15.991], [-10.138, 1.816, 19.179], [-11.752, 2.83, 17.52], [-11.758, 4.734, 16.109], [-11.689, 4.603, 19.274], [-5.205, -2.686, 17.36], [-5.298, -1.603, 15.023], [-5.313, -1.048, 19.229], [-6.763, 0.074, 17.546], [-6.741, 1.704, 14.621], [-6.91, 1.802, 19.312], [-8.442, 2.755, 17.57], [-8.517, 4.625, 15.893], [-8.475, 4.574, 19.289], [-3.679, -0.049, 17.675], [-3.793, 1.694, 16.091], [-3.523, 1.836, 19.29], [-5.266, 2.646, 17.689], [-5.405, 4.344, 16.026], [-5.136, 4.65, 19.167], [-0.324, -0.069, 17.597], [-0.487, 2.116, 15.197], [-0.381, 1.808, 19.211], [-10.418, 0.232, 14.336], [-4.816, 0.547, 14.13], [-0.528, -0.094, 14.316], [-15.793, -3.178, 14.066], [-11.339, -3.154, 14.225], [-5.727, -4.173, 14.106], [-8.515, -2.485, 14.352], [-3.05, -2.092, 14.386], [-8.645, 2.9, 14.216], [-13.991, -5.793, 14.235], [-9.603, -5.631, 14.217], [-13.448, -1.105, 14.344], [-12.818, 1.127, 12.639], [-7.78, 0.575, 12.763], [-2.53, 0.215, 12.533], [-18.577, -3.038, 12.735], [-13.42, -3.492, 12.556], [-8.153, -4.059, 12.439], [-11.361, -1.268, 12.394], [-6.141, -1.776, 12.686], [-10.812, 3.398, 12.546], [-5.746, 2.924, 12.776], [-11.855, -5.929, 12.64], [-16.47, -0.846, 12.654], [-5.664, -4.204, 11.252], [-10.249, 0.934, 11.252], [-5.125, 0.467, 11.252], [0.0, 0.0, 11.252], [-15.914, -3.27, 11.252], [-10.789, -3.737, 11.252], [-13.936, -1.09, 11.252], [-8.811, -1.557, 11.252], [-3.686, -2.024, 11.252], [-8.272, 3.114, 11.252], [-14.475, -5.762, 11.252], [-9.35, -6.229, 11.252], [-8.226, -3.971, 9.79], [-12.812, 1.168, 9.79], [-7.687, 0.701, 9.79], [-2.562, 0.234, 9.79], [-18.476, -3.037, 9.79], [-13.351, -3.504, 9.79], [-16.498, -0.856, 9.79], [-11.373, -1.324, 9.79], [-6.248, -1.791, 9.79], [-10.834, 3.348, 9.79], [-5.709, 2.881, 9.79], [-11.913, -5.995, 9.79], [-10.789, -3.737, 8.376], [-5.664, -4.204, 8.376], [-10.249, 0.934, 8.376], [-5.125, 0.467, 8.376], [0.0, 0.0, 8.376], [-15.914, -3.27, 8.376], [-9.35, -6.229, 8.376], [-13.936, -1.09, 8.376], [-8.811, -1.557, 8.376], [-3.686, -2.024, 8.376], [-8.272, 3.114, 8.376], [-14.475, -5.762, 8.376], [-13.351, -3.504, 7.036], [-8.226, -3.971, 7.036], [-12.812, 1.168, 7.036], [-7.687, 0.701, 7.036], [-2.562, 0.234, 7.036], [-18.476, -3.037, 7.036], [-11.913, -5.995, 7.036], [-16.498, -0.856, 7.036], [-11.373, -1.324, 7.036], [-6.248, -1.791, 7.036], [-10.834, 3.348, 7.036], [-5.709, 2.881, 7.036]]}}, {"contact_thickness": "7 planes", "contact_strains": [0.0279, 0.0034], "area_A2": 145.16, "weight": 0.5, "values": {"electron_barrier_eV": 1.165, "hole_barrier_eV": 0.782, "work_function_of_slab_underside_eV": 3.335, "vacuum_level_change_on_adding_sheet_eV": 1.303, "rigid_work_of_separation_J_per_m2": 4.573, "spacing_between_outer_planes_A": 1.468}, "largest_force_eV_per_A": 0.059, "structure_from_learned_potential": {"cell_A": [[-9.71, 5.606, 0.0], [-11.328, -8.409, 0.0], [0.0, 0.0, 27.962]], "symbols": ["Mo", "S", "Se", "Mo", "S", "Se", "Mo", "S", "Se", "Mo", "S", "Se", "Mo", "S", "Se", "Mo", "S", "Se", "Mo", "S", "Se", "Mo", "S", "Se", "Mo", "S", "Se", "Mo", "S", "Se", "Mo", "S", "Se", "Mo", "S", "Se", "Mo", "S", "Se", "Mo", "S", "Se", "Mo", "S", "Se", "Mo", "S", "Se", "Ti", "Ti", "Ti", "Ti", "Ti", "Ti", "Ti", "Ti", "Ti", "Ti", "Ti", "Ti", "Ti", "Ti", "Ti", "Ti", "Ti", "Ti", "Ti", "Ti", "Ti", "Ti", "Ti", "Ti", "Ti", "Ti", "Ti", "Ti", "Ti", "Ti", "Ti", "Ti", "Ti", "Ti", "Ti", "Ti", "Ti", "Ti", "Ti", "Ti", "Ti", "Ti", "Ti", "Ti", "Ti", "Ti", "Ti", "Ti", "Ti", "Ti", "Ti", "Ti", "Ti", "Ti", "Ti", "Ti", "Ti", "Ti", "Ti", "Ti", "Ti", "Ti", "Ti", "Ti", "Ti", "Ti", "Ti", "Ti", "Ti", "Ti", "Ti", "Ti", "Ti", "Ti", "Ti", "Ti", "Ti", "Ti", "Ti", "Ti", "Ti", "Ti", "Ti", "Ti"], "positions_A": [[-36.11, -5.713, 18.946], [-36.628, -3.687, 16.648], [-36.09, -3.885, 20.604], [-31.443, -8.662, 19.028], [-31.122, -6.71, 17.656], [-31.412, -6.576, 20.547], [-33.088, -5.856, 18.721], [-32.036, -4.197, 16.311], [-33.07, -3.813, 20.103], [-34.96, -2.978, 18.565], [-33.98, -1.64, 16.565], [-34.574, -1.132, 20.264], [-28.01, -8.592, 18.96], [-28.245, -6.69, 17.506], [-28.014, -6.689, 20.664], [-29.582, -5.501, 19.112], [-29.407, -3.724, 17.61], [-29.676, -3.809, 20.962], [-31.032, -2.843, 19.073], [-31.108, -0.964, 17.6], [-31.266, -1.029, 20.762], [-26.572, -5.642, 18.87], [-26.364, -4.556, 16.517], [-26.368, -3.956, 20.741], [-28.033, -2.884, 19.267], [-27.902, -1.126, 17.553], [-27.994, -1.009, 20.925], [-29.544, -0.082, 19.168], [-29.632, 1.799, 17.464], [-29.63, 1.742, 20.879], [-23.077, -5.588, 19.019], [-23.127, -3.706, 17.536], [-23.15, -3.92, 20.858], [-24.727, -2.941, 19.178], [-24.859, -1.142, 17.598], [-24.717, -1.054, 20.815], [-26.412, -0.148, 19.187], [-26.503, 1.687, 17.64], [-26.338, 1.814, 20.745], [-21.532, -2.951, 19.2], [-21.588, -0.632, 16.604], [-21.582, -1.098, 20.838], [-23.094, -0.278, 19.052], [-23.336, 2.071, 16.661], [-23.169, 1.703, 20.538], [-18.39, -2.936, 19.15], [-18.413, -1.131, 17.623], [-18.361, -0.97, 20.714], [-10.67, 0.896, 15.553], [-5.373, 0.58, 15.883], [-0.495, -0.105, 15.832], [-15.808, -3.133, 15.649], [-11.371, -3.75, 15.712], [-5.526, -4.129, 15.834], [-8.806, -1.29, 15.322], [-3.103, -2.111, 15.788], [-8.351, 2.708, 15.898], [-14.103, -5.775, 15.714], [-9.624, -6.177, 15.513], [-13.341, -1.165, 15.86], [-12.904, 1.16, 14.044], [-7.617, 0.77, 13.992], [-2.703, 0.207, 14.088], [-18.627, -3.048, 14.243], [-13.47, -3.503, 14.061], [-8.243, -3.936, 14.153], [-11.392, -1.392, 13.916], [-6.131, -1.746, 14.181], [-10.757, 3.346, 14.036], [-5.588, 2.912, 14.202], [-11.948, -6.073, 14.054], [-16.437, -0.79, 14.236], [-5.664, -4.204, 12.708], [-10.249, 0.934, 12.708], [-5.125, 0.467, 12.708], [0.0, 0.0, 12.708], [-15.914, -3.27, 12.708], [-10.789, -3.737, 12.708], [-13.936, -1.09, 12.708], [-8.811, -1.557, 12.708], [-3.686, -2.024, 12.708], [-8.272, 3.114, 12.708], [-14.475, -5.762, 12.708], [-9.35, -6.229, 12.708], [-8.226, -3.971, 11.242], [-12.812, 1.168, 11.242], [-7.687, 0.701, 11.242], [-2.562, 0.234, 11.242], [-18.476, -3.037, 11.242], [-13.351, -3.504, 11.242], [-16.498, -0.856, 11.242], [-11.373, -1.324, 11.242], [-6.248, -1.791, 11.242], [-10.834, 3.348, 11.242], [-5.709, 2.881, 11.242], [-11.913, -5.995, 11.242], [-10.789, -3.737, 9.756], [-5.664, -4.204, 9.756], [-10.249, 0.934, 9.756], [-5.125, 0.467, 9.756], [0.0, 0.0, 9.756], [-15.914, -3.27, 9.756], [-9.35, -6.229, 9.756], [-13.936, -1.09, 9.756], [-8.811, -1.557, 9.756], [-3.686, -2.024, 9.756], [-8.272, 3.114, 9.756], [-14.475, -5.762, 9.756], [-13.351, -3.504, 8.327], [-8.226, -3.971, 8.327], [-12.812, 1.168, 8.327], [-7.687, 0.701, 8.327], [-2.562, 0.234, 8.327], [-18.476, -3.037, 8.327], [-11.913, -5.995, 8.327], [-16.498, -0.856, 8.327], [-11.373, -1.324, 8.327], [-6.248, -1.791, 8.327], [-10.834, 3.348, 8.327], [-5.709, 2.881, 8.327], [-15.914, -3.27, 7.0], [-10.789, -3.737, 7.0], [-5.664, -4.204, 7.0], [-10.249, 0.934, 7.0], [-5.125, 0.467, 7.0], [0.0, 0.0, 7.0], [-14.475, -5.762, 7.0], [-9.35, -6.229, 7.0], [-13.936, -1.09, 7.0], [-8.811, -1.557, 7.0], [-3.686, -2.024, 7.0], [-8.272, 3.114, 7.0]]}, "structure_after_dft": {"cell_A": [[-9.71, 5.606, 0.0], [-11.328, -8.409, 0.0], [0.0, 0.0, 27.962]], "symbols": ["Mo", "S", "Se", "Mo", "S", "Se", "Mo", "S", "Se", "Mo", "S", "Se", "Mo", "S", "Se", "Mo", "S", "Se", "Mo", "S", "Se", "Mo", "S", "Se", "Mo", "S", "Se", "Mo", "S", "Se", "Mo", "S", "Se", "Mo", "S", "Se", "Mo", "S", "Se", "Mo", "S", "Se", "Mo", "S", "Se", "Mo", "S", "Se", "Ti", "Ti", "Ti", "Ti", "Ti", "Ti", "Ti", "Ti", "Ti", "Ti", "Ti", "Ti", "Ti", "Ti", "Ti", "Ti", "Ti", "Ti", "Ti", "Ti", "Ti", "Ti", "Ti", "Ti", "Ti", "Ti", "Ti", "Ti", "Ti", "Ti", "Ti", "Ti", "Ti", "Ti", "Ti", "Ti", "Ti", "Ti", "Ti", "Ti", "Ti", "Ti", "Ti", "Ti", "Ti", "Ti", "Ti", "Ti", "Ti", "Ti", "Ti", "Ti", "Ti", "Ti", "Ti", "Ti", "Ti", "Ti", "Ti", "Ti", "Ti", "Ti", "Ti", "Ti", "Ti", "Ti", "Ti", "Ti", "Ti", "Ti", "Ti", "Ti", "Ti", "Ti", "Ti", "Ti", "Ti", "Ti", "Ti", "Ti", "Ti", "Ti", "Ti", "Ti"], "positions_A": [[-36.089, -5.804, 18.802], [-36.661, -3.711, 16.62], [-36.06, -3.956, 20.458], [-31.31, -8.71, 18.973], [-30.979, -6.897, 17.41], [-31.38, -6.679, 20.518], [-32.928, -6.058, 18.595], [-32.05, -4.222, 16.452], [-33.084, -3.877, 19.795], [-35.039, -2.81, 18.481], [-34.048, -1.654, 16.472], [-34.546, -1.202, 20.386], [-28.103, -8.717, 18.943], [-28.006, -6.775, 17.611], [-27.96, -6.75, 20.641], [-29.576, -5.769, 19.006], [-29.221, -3.892, 17.609], [-29.645, -3.887, 20.709], [-31.011, -2.974, 18.809], [-31.185, -0.976, 17.553], [-31.313, -1.182, 20.575], [-26.393, -5.576, 18.929], [-26.33, -4.583, 16.526], [-26.338, -3.969, 20.848], [-27.835, -2.882, 19.2], [-27.91, -1.142, 17.536], [-28.026, -1.063, 20.883], [-29.548, -0.138, 19.073], [-29.603, 1.763, 17.373], [-29.643, 1.655, 20.811], [-23.221, -5.656, 18.944], [-23.159, -3.747, 17.51], [-23.116, -3.953, 20.73], [-24.804, -3.022, 19.129], [-24.898, -1.226, 17.545], [-24.668, -1.106, 20.735], [-26.421, -0.197, 19.161], [-26.499, 1.572, 17.564], [-26.276, 1.758, 20.706], [-21.465, -3.012, 19.076], [-21.653, -0.73, 16.6], [-21.577, -1.118, 20.66], [-23.102, -0.276, 18.882], [-23.365, 2.001, 16.663], [-23.128, 1.674, 20.4], [-18.353, -3.021, 19.111], [-18.387, -1.296, 17.52], [-18.36, -1.091, 20.743], [-10.572, 0.862, 15.482], [-5.482, 0.561, 15.879], [-0.517, -0.152, 15.798], [-15.826, -3.169, 15.605], [-11.444, -3.753, 15.681], [-5.587, -4.172, 15.676], [-8.779, -1.305, 15.352], [-3.081, -2.17, 15.778], [-8.378, 2.656, 15.869], [-14.165, -5.801, 15.677], [-9.673, -6.059, 15.564], [-13.354, -1.241, 15.943], [-12.84, 1.105, 14.018], [-7.595, 0.744, 14.039], [-2.645, 0.167, 14.07], [-18.593, -3.008, 14.262], [-13.462, -3.489, 14.068], [-8.187, -3.913, 14.14], [-11.386, -1.41, 13.988], [-6.163, -1.75, 14.198], [-10.772, 3.346, 14.038], [-5.646, 2.929, 14.191], [-11.958, -6.049, 14.068], [-16.457, -0.799, 14.252], [-5.664, -4.204, 12.729], [-10.249, 0.934, 12.729], [-5.125, 0.467, 12.729], [0.0, 0.0, 12.729], [-15.914, -3.27, 12.729], [-10.789, -3.737, 12.729], [-13.936, -1.09, 12.729], [-8.811, -1.557, 12.729], [-3.686, -2.024, 12.729], [-8.272, 3.114, 12.729], [-14.475, -5.762, 12.729], [-9.35, -6.229, 12.729], [-8.226, -3.971, 11.264], [-12.812, 1.168, 11.264], [-7.687, 0.701, 11.264], [-2.562, 0.234, 11.264], [-18.476, -3.037, 11.264], [-13.351, -3.504, 11.264], [-16.498, -0.856, 11.264], [-11.373, -1.324, 11.264], [-6.248, -1.791, 11.264], [-10.834, 3.348, 11.264], [-5.709, 2.881, 11.264], [-11.913, -5.995, 11.264], [-10.789, -3.737, 9.828], [-5.664, -4.204, 9.828], [-10.249, 0.934, 9.828], [-5.125, 0.467, 9.828], [0.0, 0.0, 9.828], [-15.914, -3.27, 9.828], [-9.35, -6.229, 9.828], [-13.936, -1.09, 9.828], [-8.811, -1.557, 9.828], [-3.686, -2.024, 9.828], [-8.272, 3.114, 9.828], [-14.475, -5.762, 9.828], [-13.351, -3.504, 8.4], [-8.226, -3.971, 8.4], [-12.812, 1.168, 8.4], [-7.687, 0.701, 8.4], [-2.562, 0.234, 8.4], [-18.476, -3.037, 8.4], [-11.913, -5.995, 8.4], [-16.498, -0.856, 8.4], [-11.373, -1.324, 8.4], [-6.248, -1.791, 8.4], [-10.834, 3.348, 8.4], [-5.709, 2.881, 8.4], [-15.914, -3.27, 7.066], [-10.789, -3.737, 7.066], [-5.664, -4.204, 7.066], [-10.249, 0.934, 7.066], [-5.125, 0.467, 7.066], [0.0, 0.0, 7.066], [-14.475, -5.762, 7.066], [-9.35, -6.229, 7.066], [-13.936, -1.09, 7.066], [-8.811, -1.557, 7.066], [-3.686, -2.024, 7.066], [-8.272, 3.114, 7.066]]}}], "notes_on_the_results": {"notes": ["in the first cell, the contact's top atoms have rearranged, by up to 0.85 Å over the learned potential's relaxation and DFT's, while the slab's underside was held flat, so the barriers and the step in the vacuum level include any change that this makes in the contact", "in the first cell, the atoms of the sheet's lowest plane lie from 0.38 to 1.86 Å over the contact's top plane, and the barriers are means over places that differ by up to 0.52 eV", "in the second cell, the contact's top atoms have rearranged, by up to 0.57 Å over the learned potential's relaxation and DFT's, while the slab's underside was held flat, so the barriers and the step in the vacuum level include any change that this makes in the contact", "in the second cell, the atoms of the sheet's lowest plane lie from 0.76 to 1.92 Å over the contact's top plane, and the barriers are means over places that differ by up to 0.75 eV", "the sheet is polar, so its ionisation energy and affinity are those of the side that faces the contact; on the free sheet's far side the vacuum level differs from that side's by −0.74 eV, in r²SCAN", "a bond in the sheet has changed by over 10%, so the barriers only say where the free sheet's edges would lie"]}, "run_times": ["starting structure from the learned potential PET-MAD, 2 runs (120 to 132 atoms): 114 to 166 s each on 16 vCPUs (AMD EPYC, Intel Xeon).", "r²SCAN+rVV10 relaxation in our DFT code, 2 runs (120 to 132 atoms): 1,391 to 5,518 s each on 60 vCPUs (Intel Xeon).", "r²SCAN+rVV10 single point in our DFT code, 2 runs (120 to 132 atoms): 168 to 263 s each on 60 vCPUs (AMD EPYC).", "r²SCAN+rVV10 single points on the whole and its two parts in our DFT code, 2 runs (120 to 132 atoms): 264 to 744 s each on 60 vCPUs (AMD EPYC, Intel Xeon)."]}